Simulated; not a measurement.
{"formula": "TiNi3Ga2", "space_group": "P-3m1", "property": "orbital make-up of the electronic states", "method": {"name": "r²SCAN, with Löwdin's projections of the states", "program": "our DFT code", "known_error": "In our tests on 61 crystals, our DFT code and VASP agreed within 0.05 eV on a centre and 1 point on a share nine times in ten, but another choice of orbitals often changes a share by 10 to 60% of itself, and typically moves a centre by 0.1 eV, or by 0.3 for an early metal's d and 0.7 for a metal's p."}, "notes": ["Our DFT code projects the states on free atoms' orbitals, made orthogonal by Löwdin's method, and our own script averages over energy, so counts and shares are approximate.", "A shell's centre is the mean energy of the middle 80% of its filled states, over all its element's atoms, and its marks are the means around their 10% and 90% points. Its count includes its share of the bonds, so a formally empty shell has one too.", "Energies are from the Fermi level, and states are counted down to −12 eV, or −17 for Ti 3d, Ga 4s and Ga 4p. A shell may have gaps between its marks, so its centre is a mean and needn't be a level. Weight in a distant band can pull a mark far out, and the centre too.", "Densities of states are of both spins, and are converged to about 5%, except beside narrow peaks and in dips. Those at the Fermi level are averaged over about 0.1 eV, so beside a steep edge they take in its tail.", "The rest of the states lies in shells that aren't named, such as most elements' outer s, or in no orbital, as between the atoms. Most metals' empty p shells aren't projected on, so their neighbours' counts and shares take in part of that weight."], "values": {"filled_shells": {"Ti 3d": {"electrons_per_atom": 2.9, "centre_eV": -2.65, "lower_mark_eV": -5.4, "upper_mark_eV": -0.4}, "Ni 3d": {"electrons_per_atom": 8.9, "centre_eV": -2.34, "lower_mark_eV": -3.8, "upper_mark_eV": -1.0}, "Ga 4s": {"electrons_per_atom": 1.2, "centre_eV": -7.74, "lower_mark_eV": -10.2, "upper_mark_eV": -3.9}, "Ga 4p": {"electrons_per_atom": 2.6, "centre_eV": -4.13, "lower_mark_eV": -7.9, "upper_mark_eV": -1.1}}, "states_at_the_fermi_level_per_eV_per_atom": 0.6, "mean_states_per_eV_per_atom_in_ranges_from_the_fermi_level": {"−1.5 to 0 eV": 0.61, "−0.3 to 0 eV": 0.59, "0 to 0.3 eV": 0.62, "0 to 1.5 eV": 0.61}, "shares_at_the_fermi_level_percent": {"Ni 3d": 47, "Ti 3d": 29, "Ga 4p": 15, "Ga 4s": 2, "the rest": 7}, "states_at_the_fermi_level_per_eV_per_atom_of_its_element": {"Ti 3d": 1.05, "Ni 3d": 0.57, "Ga 4s": 0.034, "Ga 4p": 0.27}}, "structure": {"cell": {"a": 4.112, "c": 10.055}, "sites": [["Ti", "2d", "1/3", "2/3", 0.1662], ["Ni", "2c", 0, 0, 0.2541], ["Ni", "2d", "1/3", "2/3", 0.4186], ["Ni", "2d", "1/3", "2/3", 0.9149], ["Ga", "1a", 0, 0, 0], ["Ga", "1b", 0, 0, 0.5], ["Ga", "2d", "1/3", "2/3", 0.6698]], "relaxed_in": "r²SCAN", "starting_structure": "a calculated one from the Alexandria database"}, "ground_state": {"method": "r²SCAN", "program": "our DFT code", "energy_above_hull_meV_per_atom": 23, "magnetic_order": "none"}, "notes_on_the_results": {"notes": ["Within 1.5 eV of the Fermi level the density of states, per eV and atom and averaged over about 0.1 eV, is highest (1.16) at −0.65 eV. It stays above half of that from −0.83 to −0.18 eV. Within 1.5 eV of the Fermi level it is lowest (0.24) at +0.85 eV."]}, "run_times": {"this_property": ["Our DFT code, r²SCAN single point with density of states (12 atoms, 400 k-points, 2,268-point k-mesh for the density of states): 25 s on 16 vCPUs (AMD EPYC)."]}}